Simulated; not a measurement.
{"formula": "Y6NiIn2", "space_group": "P-62m", "property": "surface energy and work function", "of": {"face": "(1 1 -2 0)", "terminations": ["Y, with 2 Y at 0.31 Å beneath it as cut", "2 Y, with NiIn2 at 1.03 Å beneath it as cut"]}, "method": {"name": "r²SCAN on a slab", "program": "dft", "known_error": "In our r²SCAN tests on four faces of Fe and Ni, work functions were 0.25 to 1.0 eV too low, and Fe's mean surface energy matched measurement; other magnets' are untested."}, "notes": ["The slab was started in the crystal's magnetic order, and no other was tried at the face.", "The surface stress is rough: in our test on one face of a metal, it went from 0.8 to 1.9 N/m with the mesh and the thickness.", "The cut breaks 17.5 Y–Y (3.60 to 3.67 Å), 14.0 Y–In (3.26 to 3.41 Å) and 1.7 Y–Ni (3.52 Å) bonds per nm², for the two new faces together.", "The slab's two sides differ, so its energy and stress are their means, and any pair of numbers is in the order of the terminations.", "The slab is bare and stoichiometric. A learned potential (PET-OMat) chose its cut and starting positions, from which r²SCAN relaxed it, with its middle held. A reconstruction may have been missed, and no other thickness was tried.", "The remaining notes are on the crystal's structure and ground state.", "r²SCAN can give a metal moments that are too large, or that the real one lacks, and can choose the wrong order."], "structure": {"cell": {"a": 8.721, "c": 3.792}, "sites": [["Y", "3f", 0.4032, 0, 0], ["Y", "3g", 0.7629, 0, 0.5], ["Ni", "1a", 0, 0, 0], ["In", "2d", "1/3", "2/3", 0.5]], "relaxed_in": "r²SCAN", "starting_structure": "a calculated one from the Alexandria database", "slab": {"atoms": 27, "thickness_A": 13.1, "surface_cell": {"a": 3.79, "b": 15.1, "gamma": 90.0}}}, "values": {"mean_surface_energy_J_per_m2": 1.02, "work_function_eV": [3.15, 3.13], "mean_tensile_surface_stress_averaged_over_directions_N_per_m": 0.9, "outer_atoms_move_out_from_slab_middle_A": [{"Y": -0.05}, {"Y": -0.07}]}, "ground_state": {"method": "r²SCAN", "program": "dft", "energy_above_hull_meV_per_atom": 16, "magnetic_order": "ferromagnetic"}, "run_times": {"this_property": ["The learned potential PET-OMat, first guess at the structure, which DFT may not use (9 atoms): 13 s on 4 vCPUs (AMD EPYC).", "The learned potential PET-OMat, screening and relaxations of candidate slabs, 3 runs (at most 96 atoms): from 35 s (1 face) to 2.5 min (8 faces) on 16 vCPUs (AMD EPYC), summing to 3.8 min.", "r²SCAN relaxation in a fixed cell, 3 runs (spin-polarised, cell with vacuum): from 2.5 min (27 atoms, 25 k-points, 4 steps) to 5.1 min (27 atoms, 30 k-points, 5 steps) on 16 vCPUs (Intel Xeon), summing to 11 min.", "r²SCAN single point, 6 runs (spin-polarised): from 49 s (9 atoms, 882 k-points) to 7.0 min (27 atoms, 60 k-points, cell with vacuum) on 16 vCPUs (Intel Xeon), summing to 19 min.", "Together these used 8.9 vCPU-hours.", "These runs were for 3 cuts of its faces together."]}}